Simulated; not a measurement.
{"formula": "AgCuGa2O4", "space_group": "P-6m2", "property": "second-order optical susceptibility", "method": {"name": "r²SCAN perturbation theory to third order, for the electrons at low frequency with the ions held", "program": "The DFT code, with our own scripts for the figures over directions", "known_error": "In our tests on CdTe, ZnGeP₂, GaAs and ZnO, whose gaps in r²SCAN are under 1.5 eV, the largest entries were 1.2, 1.2, 1.35 and 3.2 times those measured with infrared light (ZnO's by Zu et al., arXiv:2304.14532), and a smaller entry was far rougher."}, "notes": ["The response has local fields but no excitons, and keeps r²SCAN's own gap, which is about 0.6 eV on its k-mesh, though a mesh can miss the band edges.", "d is half of χ⁽²⁾, in Voigt's notation with x along a and z along c. Symmetry, and Kleinman's at low frequency, gives the entries that aren't listed, and all change sign in the inverted crystal.", "A powder's d is Kurtz and Perry's root mean square over orientations, which ignores phase matching. The largest d is a size, without its sign.", "Where copper's 3d shell is filled, it lies too high in r²SCAN, which tends to make the gap far too narrow, so the electrons' response may be several times too large.", "A direction in square brackets is a lattice vector's.", "The remaining notes are on the crystal's structure and ground state.", "r²SCAN binds monovalent Cu in oxides too weakly against divalent Cu and the metal, by about 0.1 eV for each Cu atom in our test against measurement. So it makes Cu₂O unstable against CuO and Cu, though the real one is stable.", "r²SCAN puts Cu's and Ag's filled d levels too high, so such a compound's gap is typically 0.8 to 1.5 eV too narrow, and can close."], "values": {"powder_d_pm_per_V": 1.8, "largest_d_with_pump_and_harmonic_polarised_alike_pm_per_V": 2.6, "light_polarised_for_that_d": "along [1 −1 0]", "d_pm_per_V": {"d22": 2.6}, "refractive_indices_for_light_polarised": {"across c": 2.418, "along c": 2.227}, "miller_ratio_pm_per_V": 0.019}, "structure": {"cell": {"a": 2.976, "c": 11.923}, "sites": [["Ag", "1a", 0, 0, 0], ["Cu", "1d", "1/3", "2/3", 0.5], ["Ga", "2i", "2/3", "1/3", 0.2605], ["O", "2g", 0, 0, 0.1763], ["O", "2h", "1/3", "2/3", 0.3449]], "relaxed_in": "r²SCAN", "starting_structure": "a calculated one from the Open Quantum Materials Database"}, "ground_state": {"method": "r²SCAN", "program": "dft", "energy_above_hull_meV_per_atom": 31, "magnetic_order": "none"}, "notes_on_the_results": {"notes": ["Miller's ratio is the powder's d over the cube of the mean linear susceptibility. The run bounds its own numerical error at 0.04 pm/V in an entry of d."]}, "run_times": {"this_property": ["r²SCAN DFPT Raman tensors and χ⁽²⁾ with their ground state (8 atoms, 128 k-points, 784-point k-mesh for the field's response in a reduced basis): 13 min on 16 vCPUs (Intel Xeon)."]}}